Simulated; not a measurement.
{"what": "Modifying a surface, as before an etch: N replaced by O, on bare VN(100)", "coverage": "8 exchanges in the cell, which is 11.9 per nm², or 1 for each (1×1) cell of the unreconstructed face", "series": "The coverage changes, through 1, 2, 4, 6 and 8 in the cell.", "method": "Plane-wave PAW DFT in our DFT code, with a smooth cutoff centred on 570 eV, a shifted 4×4 mesh, a dipole correction, and Gaussian smearing of 0.2 eV, extrapolated to zero. Slabs and gases were relaxed in r²SCAN+rVV10. RPBE and rev-vdW-DF2 are single points on the r²SCAN+rVV10 structures and lattice, and of those only rev-vdW-DF2 has dispersion. The cell keeps the untreated lattice, so a modified layer can be strained. Energies have no zero-point, thermal or spin–orbit terms, and none is a barrier. Each slab's energy had a search for lower electronic states, spin-polarised ones included. Each gas is the lowest of a few shapes, in each functional's own lowest spin, which needn't be the measured ground state.", "starting_surface": "V₃₂N₃₂, over 67.0 Å². The slab was cut from the bulk crystal, with 4 atomic layers. The lowest 2 are held at the bulk's places.", "search": "Basin hopping with short anneals, on the learned potentials PET-MAD-XS and PET-MAD-S (1.6), which have no spin, tried 14,547 structures, with the added atoms on the surface, in its bonds and beneath it. The lowest structures on like materials were also tried here, first on a learned potential. The surface's own atoms could move, but none was added or lost beyond the exchange, which fixes only the net composition. A structure didn't count if a molecule had come off, if two like added atoms had bonded, if one lay among the held atoms, or if it stood over 6 Å above the starting top. DFT calculated 16 of them and relaxed 6, with PET-MAD-S choosing the optimiser's steps. The lowest in this cell needn't be the real surface's form, nor one that it can reach.", "known_errors": "This surface's values haven't been checked against measurements. On elemental metals, r²SCAN+rVV10 overbound 14 measured adatoms by a mean 12% of their bonds (0.41 eV), and RPBE erred by 5%. Against nine measured enthalpies of reactions among main-group gases, the bare electronic energies were off by a mean 2% (0.16 eV) in r²SCAN+rVV10, 8% in RPBE, 5% in rev-vdW-DF2 and 2% in HSE06. Against four of tungsten's fluorides, which also lack spin–orbit coupling, r²SCAN+rVV10 overbound by a mean 7% (0.9 eV). Removal energies haven't been checked against measurements, and aren't etch rates. They can jump by several eV between coverages, with how well the hole heals. Of about 1,600 whose remaining atoms another calculation also reached, a fifth were over 10% lower with the rest in its lowest known form. RPBE's removal energies can be far below the others'. In one test each on Si, TiN and HfO₂, relaxing the slabs in RPBE at its own volume raised them by 1, 5 and 19% (up to 0.65 eV), which closed under a fifth of that difference. A second search, twice as hard and from another seed, ended over 0.05 eV a cell above or below the first in 3 of 78 plain overlayers, and in 33 of 76 rebuilt layers. Those 33 differed by a median 3% of the mean reaction energy (0.04 eV), and four by over 10%. On the same structures and one k-point, VASP differed from our DFT code by a mean 0.7% in both 173 reaction energies (0.01 eV) and 100 removal energies (0.03 eV). ", "doubts": ["Some of these results are doubtful; see the notes after them."], "lowest_structure_in_r²SCAN+rVV10": "The added atoms lie on the surface, and break none of its back bonds.", "reaction_energies_eV (negative is downhill)": [{"reaction": "N(surface) + H₂O(g) + 1/2 H₂(g) → O(surface) + NH₃(g)", "mean_from_the_starting_surface": {"r²SCAN+rVV10": -0.48, "RPBE": -0.11, "rev-vdW-DF2": -0.04}, "methods_on_its_sign": "they agree", "mean_from_6_to_8_in_the_cell": {"r²SCAN+rVV10": -0.31}}, {"reaction": "N(surface) + 1/2 O₂(g) → O(surface) + 1/2 N₂(g)", "mean_from_the_starting_surface": {"r²SCAN+rVV10": -1.97, "RPBE": -1.67, "rev-vdW-DF2": -1.62}, "methods_on_its_sign": "they agree"}], "taking_off_an_atom": {"about": "The energy to take one atom of the surface into the gas, alone or with ligands from within 5 Å. PET-MAD-S ranked up to 12 unlike atoms that have enough within that reach, mostly with only their own and the nearest others, and DFT relaxed what the easiest of those left behind. That had no further search, so each value is an upper bound on its reaction's energy in this cell. A lone atom was taken from a modified site. Bonds and moves are net changes, since a like atom can drop into the hole. Only these products were tried.", "from_this_surface": [{"leaves_as": "V(g)", "its_unpaired_electrons_in_r²SCAN+rVV10": 5, "energy_eV": {"r²SCAN+rVV10": 5.24, "RPBE": 5.05, "rev-vdW-DF2": 5.68}, "methods_on_the_sign": "they agree", "bonds_cut": {"V–N": 1, "V–O": 4}, "net_bonds_gained_by_the_rest": {"V–O": 4}, "atoms_tried": 1, "largest_move_of_the_rest_Å": 0.52, "doubts": ["Some of these results are doubtful; see the notes after them."], "notes_on_the_results": {"doubts": ["In r²SCAN+rVV10 the program warned of: unconfirmed state.", "In RPBE the program warned of: unfinished search.", "In rev-vdW-DF2 the program warned of: unconfirmed state."]}}, {"leaves_as": "VO₂(g)", "its_unpaired_electrons_in_r²SCAN+rVV10": 1, "energy_eV": {"r²SCAN+rVV10": 8.34, "RPBE": 6.0, "rev-vdW-DF2": 7.52}, "methods_on_the_sign": "they agree", "bonds_cut": {"V–O": 8, "V–N": 1}, "net_bonds_gained_by_the_rest": {"V–O": 2}, "its_ligands": "It had 2 of its 2 ligands already.", "atoms_tried": 2, "largest_move_of_the_rest_Å": 0.49, "doubts": ["Some of these results are doubtful; see the notes after them."], "notes_on_the_results": {"doubts": ["In r²SCAN+rVV10 the program warned of: unconfirmed state.", "In RPBE the program warned of: unconfirmed state."]}}, {"leaves_as": "NO(g)", "its_unpaired_electrons_in_r²SCAN+rVV10": 1, "energy_eV": {"r²SCAN+rVV10": 8.24, "RPBE": 5.92, "rev-vdW-DF2": 7.12}, "methods_on_the_sign": "they agree", "bonds_cut": {"V–N": 6, "V–O": 5}, "net_bonds_gained_by_the_rest": {"V–O": 3}, "its_ligands": "It had none of its 1 ligand, and took 1 from other atoms.", "atoms_tried": 1, "largest_move_of_the_rest_Å": 0.51, "doubts": ["Some of these results are doubtful; see the notes after them."], "notes_on_the_results": {"doubts": ["In r²SCAN+rVV10 the program warned of: unconfirmed state.", "In RPBE the program warned of: unconfirmed state.", "In rev-vdW-DF2 the program warned of: unconfirmed state."]}}], "from_the_starting_surface": [{"leaves_as": "V(g)", "its_unpaired_electrons_in_r²SCAN+rVV10": 5, "energy_eV": {"r²SCAN+rVV10": 7.63, "RPBE": 6.79, "rev-vdW-DF2": 8.02}, "methods_on_the_sign": "they agree", "bonds_cut": {"V–N": 5}, "atoms_tried": 1, "largest_move_of_the_rest_Å": 0.19, "doubts": ["Some of these results are doubtful; see the notes after them."], "with_the_rest_in_its_lowest_known_form": {"about": "Another calculation reached a lower structure of the remaining atoms, by taking VBr₄ off the surface with added Br (4 in the cell). Getting there from this one may take several hops, which weren't calculated, or only another order of the spins.", "energy_eV": {"r²SCAN+rVV10": 7.47, "RPBE": 6.84, "rev-vdW-DF2": 8.05}, "doubts": ["Some of these results are doubtful; see the notes after them."], "notes_on_the_results": {"doubts": ["It's magnetic in r²SCAN+rVV10 (34.9 μB over all atoms) but hardly or not at all in rev-vdW-DF2, so that may be r²SCAN's known excess of magnetism.", "In r²SCAN+rVV10 the program warned of: unconfirmed state.", "In RPBE the program warned of: unconfirmed state.", "In rev-vdW-DF2 the program warned of: unconfirmed state."]}}, "notes_on_the_results": {"doubts": ["It's magnetic in r²SCAN+rVV10 (34.2 μB over all atoms) but hardly or not at all in rev-vdW-DF2, so that may be r²SCAN's known excess of magnetism.", "In r²SCAN+rVV10 the program warned of: unconfirmed state.", "In RPBE the program warned of: unconfirmed state.", "In rev-vdW-DF2 the program warned of: unconfirmed state."]}}]}, "the_modified_layer": {"about": "All in r²SCAN+rVV10, as means over each group. For the surface's own atoms, two numbers are the values before and after the modification. Bonds are judged by distance. A back bond joins two of the starting surface's atoms, other than H and terminal groups, and counts as broken once it's 25% longer or another atom has gone into it. ICOHP (more negative for a stronger covalent bond, and not a bond energy) and the bond order ICOBI come from our DFT code's own, still provisional projection, and compare only between bonds of the same elements. Bader's charges are left out where their basins are in doubt. Löwdin's depend on the projection, and show only trends.", "added_atoms": [{"atoms": "4 O, bonded to 5 V", "height_over_those_Å": 0.5, "Bader_charge_e": -1.39, "Löwdin_charge_e": -0.9, "O–V": {"length_Å": 2.141, "range_Å": [2.1, 2.21], "ICOHP_eV": -2.37, "ICOBI": 0.32}}, {"atoms": "4 O, bonded to 4 V", "height_over_those_Å": 0.63, "Bader_charge_e": -1.36, "Löwdin_charge_e": -0.85, "O–V": {"length_Å": 2.064, "ICOHP_eV": -2.83, "ICOBI": 0.4}}], "lowest_and_highest_added_atom_over_the_starting_top_Å": [-0.07, 0.5], "mean_distance_to_the_nearest_like_added_atom_Å": {"O": 2.89}, "the_surface's_atoms": [{"atoms": "4 V, bonded to 1 O of the added atoms", "rise_Å": -0.1, "Bader_charge_e": [1.63, 1.66], "change_of_Löwdin_charge_e": 0.04, "size_of_the_Hirshfeld_moment_μB": [1.18, 1.46], "back_bonds_an_atom": {"before": 6.0, "kept": 5.0, "lost_in_the_exchange": 1.0}, "kept_back_bonds": {"to": "N", "length_Å": [2.067, 2.05], "ICOHP_eV": [-3.07, -3.22], "ICOBI": [0.413, 0.437]}}, {"atoms": "8 V, bonded to 4 O of the added atoms", "rise_Å": 0.07, "Bader_charge_e": [1.7, 1.51], "change_of_Löwdin_charge_e": 0.0, "size_of_the_Hirshfeld_moment_μB": [0.96, 1.85], "back_bonds_an_atom": {"before": 5.0, "kept": 1.0, "lost_in_the_exchange": 4.0}, "kept_back_bonds": {"to": "N", "length_Å": [1.947, 1.994], "ICOHP_eV": [-3.94, -3.54], "ICOBI": [0.669, 0.586]}}], "broken_back_bonds_in_the_cell": 0, "the_cell's_net_and_summed_absolute_moments_μB": {"before": [5.45, 36.8], "after": [5.82, 45.3]}}, "levels_eV": {"work_function_before_and_after": {"r²SCAN+rVV10": [3.64, 3.08], "RPBE": [3.5, 2.92], "rev-vdW-DF2": [4.04, 3.53]}, "its_change": {"r²SCAN+rVV10": -0.57, "RPBE": -0.58, "rev-vdW-DF2": -0.51}}, "other_structures": {"others_that_r²SCAN+rVV10_relaxed_to_within_0.01_to_0.2_eV_a_cell": 0, "some_with_other_sites_or_bonds (which needn't be the next lowest)": [{"r²SCAN+rVV10_energy_above_this_one_eV_a_cell": 0.65, "added_atoms": "4 O bonded to 3 V; 4 O bonded to 4 V. Broken bonds of the surface's own: 0. New ones: 4."}, {"r²SCAN+rVV10_energy_above_this_one_eV_a_cell": 0.66, "added_atoms": "4 O bonded to 3 V; 4 O bonded to 4 V. Broken bonds of the surface's own: 1. New ones: 3."}]}, "structure": {"about": "Relaxed in r²SCAN+rVV10, in Cartesian Å, and without its 32 deepest atoms.", "cell": [[8.183, 0.0, 0.0], [0.0, 8.183, 0.0], [0.0, 0.0, 26.0]], "added": ["O 0.00 6.14 8.84", "O 4.09 2.05 8.84", "O 2.05 0.00 8.82", "O 6.14 4.09 8.82", "O 8.18 2.05 8.30", "O 4.09 6.14 8.30", "O 2.05 4.09 8.28", "O 6.14 8.18 8.28"], "others": ["V 2.14 1.94 8.21", "V 6.23 6.04 8.21", "V 0.06 8.11 8.21", "V 1.95 6.24 8.21", "V 4.15 4.02 8.21", "V 4.03 0.07 8.20", "V 6.04 2.15 8.20", "V 8.13 4.16 8.20", "N 2.05 2.06 6.23", "N 6.14 6.16 6.23", "N 2.04 6.12 6.23", "N 6.13 2.03 6.23", "V 6.14 4.09 6.23", "V 2.05 8.18 6.23", "N 0.02 0.00 6.20", "N 4.08 8.18 6.20", "N 4.11 4.09 6.20", "N 8.17 4.09 6.20", "V 2.05 4.09 6.11", "V 6.14 8.18 6.11", "V 0.00 6.14 6.11", "V 4.09 2.05 6.11", "V 0.00 2.05 6.09", "V 4.09 6.14 6.09"]}, "notes_on_the_results": {"doubts": ["In r²SCAN+rVV10 the program warned of: unconfirmed state.", "In RPBE the program warned of: unconfirmed state.", "In rev-vdW-DF2 the program warned of: unconfirmed state.", "Of the starting surface: It's magnetic in r²SCAN+rVV10 (36.8 μB over all atoms) but hardly or not at all in rev-vdW-DF2, so that may be r²SCAN's known excess of magnetism.", "Of the starting surface: In r²SCAN+rVV10 the program warned of: unconfirmed state.", "Of the starting surface: In RPBE the program warned of: unconfirmed state.", "Of the starting surface: In rev-vdW-DF2 the program warned of: unconfirmed state."]}, "run_times": ["r²SCAN+rVV10 relaxation of the starting surface in our DFT code, with other functionals' single points (64 atoms): 5,488 s on 16 vCPUs (AMD EPYC).", "r²SCAN+rVV10 relaxations of a gas in our DFT code, with other functionals' single points, 8 runs (1 to 4 atoms): 29 to 1,033 s each on 8 vCPUs (AMD EPYC, AMD EPYC 9755).", "relaxations with the treatment undone, on the learned potential PET-MAD-S (1.6): 210 s on 32 vCPUs (AMD EPYC 9755).", "r²SCAN+rVV10 relaxations of the surfaces that products leave behind, in our DFT code, with other functionals' single points, 2 runs (63 atoms): 2,286 to 15,104 s each on 32 vCPUs (AMD EPYC, Intel Xeon 6975P-C).", "basin hopping on the learned potentials PET-MAD-XS and PET-MAD-S (1.6), 2 runs (64 atoms): 937 to 962 s each on 16 vCPUs (Intel Xeon).", "r²SCAN+rVV10 relaxations of a coverage's candidates in our DFT code, with other functionals' single points (64 atoms): 11,830 s on 32 vCPUs (AMD EPYC).", "relaxations with a learned potential, and not DFT (64 atoms): 1 s on one shared H100."]}